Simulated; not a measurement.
{"formula": "Ba3ErRu2O9", "space_group": "P6_3/mmc", "property": "band gap and magnetic moments under pressure", "method": {"name": "r²SCAN, from cells of slightly less and more volume with the shape and atoms relaxed, at 0 K", "program": "our DFT code", "known_error": "In our tests of r²SCAN on nine mostly stiff crystals without moments, the gap's dE/d ln V was on average 1.0 eV from the measured one and its dE/dP 7 meV per GPa, though a soft crystal's error per GPa can be many times that, and those tests say nothing of a magnet's slopes; none of those tests used our PAW files with 4f in the core."}, "notes": ["With 4f held in the core, the band edges are those of the other electrons, and the real crystal may have a 4f level between them.", "The remaining notes are on the crystal's structure and ground state.", "Er is calculated as trivalent, with its 4f electrons held in the core, so their moment and levels are left out. Its PAW file is pslibrary's, regenerated with an added f projector that was set by agreement with VASP.", "r²SCAN can choose the wrong magnetic order, or give one to a crystal that really has none."], "caution": "Some of these results are doubtful; see the notes after them.", "structure": {"cell": {"a": 5.895, "c": 14.387}, "sites": [["Ba", "2b", 0, 0, 0.25], ["Ba", "4f", "1/3", "2/3", 0.0967], ["Er", "2a", 0, 0, 0], ["Ru", "4f", "1/3", "2/3", 0.6612], ["O", "6h", 0.5111, 0.0222, 0.25], ["O", "12k", 0.175, 0.35, 0.5877]], "relaxed_in": "r²SCAN", "starting_structure": "a measured one from the Crystallography Open Database"}, "values": {"gap_slope_with_pressure_meV_per_GPa": 16.3, "gap_slope_with_log_volume_eV": -2.18, "least_direct_gap_slope_with_log_volume_eV": null, "log_moment_slope_with_log_volume": 0.14, "hydrostatic_bulk_modulus_GPa": 134}, "ground_state": {"method": "r²SCAN", "program": "our DFT code", "energy_above_hull_meV_per_atom": 0, "band_gap_eV": 0.67, "magnetic_order_without_4f_moments": "antiferromagnetic"}, "notes_on_the_results": {"notes": ["With 2% less and more volume (steps of 0.02 in ln V), and the shape and atoms relaxed, in the same magnetic order, the pressure changes by +2.80 and −2.56 GPa, which is a bulk modulus of 134 GPa. Each 1% of volume changes a by 0.36% and c by 0.29%.", "The r²SCAN gap changes by +44 meV when squeezed and by −43 meV when stretched, so dE/d ln V is −2.18 eV and dE/dP is 16.3 meV per GPa.", "The least direct gap changes by −7 meV when squeezed and by −46 meV when stretched. Those make no single slope. The squeezed side alone gives a dE/d ln V of 0.37 eV and the stretched side −2.32, and neither counts as a result.", "The integral of the spin density's size, which is 0.34 μB per atom, changes by −0.29% when squeezed and by +0.27% when stretched, so d ln m/d ln V is 0.14.", "The remaining notes are on the crystal's structure and ground state.", "Without a U, the gap in r²SCAN of a compound with moments on an open d shell can be several times too narrow.", "The ground state leaves out spin–orbit coupling, which is strong on Ru, and can change or remove the moments, and with them the order and any gap."]}, "run_times": {"this_property": ["Our DFT code, r²SCAN relaxation in a fixed cell, 5 runs (30 atoms, 147 k-points, spin-polarised): from 37 s (1 step) to 65 s (4 steps) on 16 vCPUs (AMD EPYC), summing to 4.3 min.", "Our DFT code, r²SCAN single point with band energies, 3 runs (30 atoms, 147 k-points, bands at 23 k-points, spin-polarised): 38 to 47 s each on 16 vCPUs (AMD EPYC), summing to 2.1 min.", "Together these used 1.7 vCPU-hours."]}}